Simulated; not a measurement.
{"formula": "Ba3Ta2Se9", "space_group": "P2_1/c", "property": "orbital make-up of the electronic states", "method": {"name": "r²SCAN+rVV10, with Löwdin's projections of the states", "program": "our DFT code", "known_error": "In our tests on 61 crystals, our DFT code and VASP agreed within 0.05 eV on a centre and 1 point on a share nine times in ten, but another choice of orbitals often changes a share by 10 to 60% of itself, and typically moves a centre by 0.1 eV, or by 0.3 for an early metal's d and 0.7 for a metal's p."}, "notes": ["Our DFT code projects the states on free atoms' orbitals, made orthogonal by Löwdin's method, and our own script averages over energy, so counts and shares are approximate.", "A shell's centre is the mean energy of the middle 80% of its filled states, over all its element's atoms, and its marks are the means around their 10% and 90% points. Its count includes its share of the bonds, so a formally empty shell has one too.", "Energies are from the valence-band top, and states are counted down to −17 eV. A shell may have gaps between its marks, so its centre is a mean and needn't be a level. Weight in a distant band can pull a mark far out, and the centre too.", "The shares of the highest filled and the lowest empty state are means over any states that are degenerate with them. Those within 0.3 eV can differ, since a flatter band nearby can outweigh that state.", "The rest of the states lies in shells that aren't named, such as most elements' outer s, or in no orbital, as between the atoms. Most metals' empty p shells aren't projected on, so their neighbours' counts and shares take in part of that weight.", "The empty d shell of Ba is projected on for the shares, and not for the counts.", "The d shell of Ba is wide enough to take in part of the neighbours' states, so its weight in the filled states can be too high.", "These states are calculated without spin–orbit coupling, which would split Ba 5p, Se 4p and Ta 5d.", "The remaining notes are on the crystal's structure and ground state.", "The gap in r²SCAN+rVV10 is typically 20 to 30% too narrow, by our tests."], "values": {"filled_shells": {"Ba 5p": {"electrons_per_atom": 6.0, "centre_eV": -12.76, "lower_mark_eV": -13.3, "upper_mark_eV": -11.9}, "Ta 5d": {"electrons_per_atom": 3.7, "centre_eV": null, "lower_mark_eV": null, "upper_mark_eV": -1.4}, "Se 4p": {"electrons_per_atom": 4.7, "centre_eV": -2.15, "lower_mark_eV": -4.2, "upper_mark_eV": -0.5}}, "shares_within_0.3_eV_of_the_valence_band_top_percent": {"Se 4p": 91, "Ba 5d": 4, "Ta 5d": 2, "the rest": 2}, "shares_within_0.3_eV_of_the_conduction_band_bottom_percent": {"Ta 5d": 58, "Se 4p": 26, "Ba 5d": 9, "the rest": 7}, "shares_of_the_highest_filled_state_percent": {"Se 4p": 94, "Ta 5d": 3, "Ba 5d": 1, "the rest": 2}, "shares_of_the_lowest_empty_state_percent": {"Ta 5d": 57, "Se 4p": 28, "Ba 5d": 10, "the rest": 5}}, "structure": {"cell": {"a": 7.366, "b": 12.394, "c": 17.605, "beta": 97.38}, "sites": [["Ba", "4e", 0.2381, 0.0871, 0.0848], ["Ba", "4e", 0.2475, 0.0638, 0.4175], ["Ba", "4e", 0.2505, 0.7477, 0.7472], ["Ta", "4e", 0.2163, 0.0624, 0.8508], ["Ta", "4e", 0.2757, 0.0682, 0.6527], ["Se", "4e", -0.0006, 0.0232, 0.2501], ["Se", "4e", 0.0073, 0.652, 0.5808], ["Se", "4e", 0.0084, 0.1932, 0.6175], ["Se", "4e", 0.195, 0.5841, 0.0703], ["Se", "4e", 0.2467, 0.2304, 0.7553], ["Se", "4e", 0.3185, 0.5787, 0.4385], ["Se", "4e", 0.4624, 0.21, 0.8798], ["Se", "4e", 0.4954, 0.5136, 0.2566], ["Se", "4e", 0.4897, 0.1611, 0.5816]], "relaxed_in": "r²SCAN+rVV10", "starting_structure": "a measured one from the Crystallography Open Database"}, "ground_state": {"method": "r²SCAN+rVV10", "program": "our DFT code", "energy_above_hull_meV_per_atom": 0, "magnetic_order": "none"}, "notes_on_the_results": {"notes": ["Part of Ta 5d lies far down, among the s bands, which pull its lower mark down to −8.9 eV, and can pull its centre too, which comes out at −3.04 eV, so neither is given as a value.", "The highest energy at which Ba 5p holds most of the states is −12.62 eV, and the next band begins 0.10 eV above that."]}, "run_times": {"this_property": ["Our DFT code, r²SCAN+rVV10 single point with density of states, 2 runs (56 atoms, 36 k-points, 160-point k-mesh for the density of states): 10 to 16 min each on 16 vCPUs (AMD EPYC).", "Of these, the runs added for the analysis of the shells (methods run: r²SCAN+rVV10) used 4.1 vCPU-hours.", "Of these, the runs added for the analysis of the band edges (methods run: r²SCAN+rVV10) used 2.7 vCPU-hours.", "A calculation may also rest on runs that weren't added for it."]}}